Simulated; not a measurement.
{"formula": "Rb3Pm2TmSe6", "space_group": "C2/m", "property": "effective masses", "method": {"name": "r²SCAN+rVV10 without spin–orbit coupling or phonons, as the bare bands' conductivity masses, averaged over each edge's carriers at 300 K", "program": "Our DFT code and BoltzTraP2 26.3.1", "known_error": "We have no test with 4f electrons in the core, and in our tests against HSE06 with spin–orbit coupling, r²SCAN's mean masses were 8% off for the electrons of 12 semiconductors and 13% off for the holes of nine, which were mostly too light."}, "notes": ["A carrier's mass is the harmonic mean over directions.", "The distance to the next band is the least at one k-point, among the states within 0.1 eV of the edge.", "Real 4f levels, which are left out, can lie within the gap, and then take the place of a band edge.", "Coordinates of k are in the reciprocal axes of the conventional cell.", "The remaining notes are on the crystal's structure and ground state.", "Pm and Tm are calculated as trivalent, with their 4f electrons held in the core, so those moments and levels are left out. Their PAW files are pslibrary's, regenerated with an added f projector that was set by agreement with VASP.", "Tm's empty 4f level may really lie below the conduction band, and narrow the gap.", "The gap in r²SCAN+rVV10 is usually too narrow, unless a real 4f level lies inside it."], "values": {"electron_mass_mₑ": 0.53, "electron_masses_by_direction_mₑ": {"along b": 0.47, "along a": 0.47, "normal to the ab plane": 0.7}, "electron_density_of_states_mass_mₑ": 1.3, "effective_density_of_conduction_states_at_300_K_per_cm3": 3.9e+19, "conduction_bottom_at": "zone-boundary point k = (0, 1, 0)", "distance_to_the_next_conduction_band_eV": 0.3, "hole_mass_mₑ": 0.74, "hole_masses_by_direction_mₑ": {"along a": 0.53, "along b": 0.54, "normal to the ab plane": 3.3}, "hole_density_of_states_mass_mₑ": 1.4, "effective_density_of_valence_states_at_300_K_per_cm3": 4.2e+19, "valence_top_at": "Γ", "distance_to_the_next_valence_band_eV": 0.0}, "structure": {"cell": {"a": 7.359, "b": 12.747, "c": 8.274, "beta": 107.26}, "sites": [["Rb", "2a", 0, 0, 0], ["Rb", "4g", 0, 0.3309, 0], ["Pm", "4h", 0, 0.1664, 0.5], ["Tm", "2d", 0, 0.5, 0.5], ["Se", "4i", 0.2434, 0, 0.7003], ["Se", "8j", 0.2282, 0.3382, 0.6994]], "relaxed_in": "r²SCAN+rVV10", "starting_structure": "a calculated one from the Alexandria database"}, "ground_state": {"method": "r²SCAN+rVV10", "program": "our DFT code", "energy_above_hull_meV_per_atom": 4, "magnetic_order_without_4f_moments": "none"}, "notes_on_the_results": {"notes": ["Two bands meet at the valence top, to within 5 meV."]}, "run_times": {"this_property": ["Our DFT code, r²SCAN+rVV10 single point with band energies, 6 runs (12 atoms, 3×3×3 k-mesh): from 11 s (bands at 300 k-points) to 25 s (bands at 320 k-points) on 16 vCPUs, summing to 1.8 min.", "BoltzTraP2, band interpolation and Boltzmann transport (12 atoms, 6 bands, 685 irreducible k-points): 24 s on 4 vCPUs (Intel Xeon).", "Together these used 31 vCPU-minutes."]}}